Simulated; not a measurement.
{"formula": "La5AuIn4", "space_group": "P4/mmm", "property": "electric field gradients and quadrupole couplings", "method": {"name": "r²SCAN", "program": "dft", "known_error": "These runs use the DFT code's usual PAW data, as the ground state did."}, "notes": ["The gradients are for atoms at rest. Vzz is the tensor's principal value of largest size. A coupling is the size of eQVzz/h, for the isotope's tabulated quadrupole moment Q (Stone, IAEA, INDC(NDS)-0833, 2021). A site's number counts its element's sites in the structure's order.", "Spin–orbit coupling is left out, which can move the gradients at and beside Au and In. In our tests it moved some heavy elements' by next to nothing, and Bi's in Bi₂Se₃ by over half.", "The gradients are those of the magnetic state, whose order, uneven filling of the orbitals or slight distortion can give a site a gradient or an asymmetry that the structure's symmetry forbids. Where it makes a site's atoms differ, the largest is given. An NQR line leaves out the hyperfine field of that order, which would split it."], "caution": "The crystal's structure or ground state is in some doubt; see the notes after the results.", "values": {"sites": {"La1": {"Vzz_1e21_V_per_m2": -4.73, "asymmetry": 0.0, "isotope": "139La", "quadrupole_coupling_size_MHz": 23.6, "highest_NQR_line_MHz": 5.05}, "La2": {"Vzz_1e21_V_per_m2": -4.99, "asymmetry": 0.0, "isotope": "139La", "quadrupole_coupling_size_MHz": 24.9, "highest_NQR_line_MHz": 5.33}, "La3": {"Vzz_1e21_V_per_m2": -1.43, "asymmetry": 0.0, "isotope": "139La", "quadrupole_coupling_size_MHz": 7.11, "highest_NQR_line_MHz": 1.52}, "Au": {"Vzz_1e21_V_per_m2": 5.29, "asymmetry": 0.0, "Vzz_axis": "along c", "isotope": "197Au", "quadrupole_coupling_size_MHz": 69.9, "highest_NQR_line_MHz": 35.0}, "In1": {"Vzz_1e21_V_per_m2": -9.65, "asymmetry": 0.0, "isotope": "115In", "quadrupole_coupling_size_MHz": 180, "highest_NQR_line_MHz": 30.0}, "In2": {"Vzz_1e21_V_per_m2": -9.96, "asymmetry": 0.0, "isotope": "115In", "quadrupole_coupling_size_MHz": 186, "highest_NQR_line_MHz": 31.0}}}, "structure": {"cell": {"a": 3.749, "c": 21.404}, "sites": [["La", "1a", 0, 0, 0], ["La", "2g", 0, 0, 0.2059], ["La", "2g", 0, 0, 0.4116], ["Au", "1d", 0.5, 0.5, 0.5], ["In", "2h", 0.5, 0.5, 0.1029], ["In", "2h", 0.5, 0.5, 0.309]], "relaxed_in": "r²SCAN", "starting_structure": "a calculated one from the Alexandria database"}, "ground_state": {"method": "r²SCAN", "program": "dft", "energy_above_hull_meV_per_atom": 34, "magnetic_order": "ferrimagnetic", "kind_of_order_is_decided_in_this_method": false}, "notes_on_the_results": {"notes": ["By Löwdin's projections in the DFT code, Au's d orbitals hold 9.60 electrons, and dxy + dx²−y² − (dxz + dyz)/2 − dz² is −0.01, with z along the axis of Vzz. These counts move charge from anions to cations, so they compare only between sites with like neighbours, and to about 0.03 electron. A positive imbalance makes Vzz more positive, but uneven p orbitals, which aren't counted, often outweigh it.", "The gradient at Au is less sure than the known error says. Those of linear gold(I) were 11 to 38% too small, and those of square-planar gold(III) up to 1.9 mm/s off, most of all where the measured one is near zero.", "At La1, La2, La3, In1 and In2, a coarser mesh of k-points may change the gradient by up to a quarter, or by 0.04 × 10²¹ V/m² where it is small.", "The remaining notes are on the crystal's structure and ground state.", "The magnetic order is undecided, since the lowest states are too close to rank with confidence. DFT often gives a metal weak moments that the real one lacks, so this one's may not be real."]}, "run_times": {"this_property": ["r²SCAN single point with electric field gradients (10 atoms, 1,452 k-points, spin-polarised): 4.8 min on 16 vCPUs (Intel Xeon).", "r²SCAN single point with electric field gradients on a coarser k-mesh as a check (10 atoms, 576 k-points, spin-polarised): 4.4 min on 4 vCPUs (Intel Xeon).", "r²SCAN single point (10 atoms, 507 k-points, spin-polarised): 84 s on 16 vCPUs (Intel Xeon).", "Together these used 2.0 vCPU-hours."]}}